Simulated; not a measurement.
{"formula": "Sr2BiV3O11", "space_group": "P-1", "property": "point defect", "of": {"defect": "O vacancy", "site": ["O", "2i", 0.4734, 0.6596, 0.4055]}, "method": {"name": "DD-RSH-CAM supercell at one k-point, with the atoms held where r²SCAN left them after a search in PBEsol, and corrected for its size", "program": "VASP 6.6.1, with our DFT code for the band gap and the permittivities, and pydefect 0.10.1 for the correction", "known_error": "Seven anion vacancies' levels were 0.2 eV from measured ones on average."}, "caution": "Some of these results are doubtful; see the notes after them.", "values": {"host_band_gap_eV": 5.4, "stable_charges": [2, 1, 0], "further_charges_may_be_stable": true, "transition_levels": [{"charges": "+2/+1", "above_valence_band_eV": 2.27, "below_conduction_band_eV": 3.13}, {"charges": "+1/0", "above_valence_band_eV": null, "below_conduction_band_eV": null}]}, "structure": {"cell": {"a": 6.984, "b": 7.009, "c": 10.225, "alpha": 98.87, "beta": 95.76, "gamma": 92.54}, "sites": [["Sr", "2i", 0.147, 0.2543, 0.4761], ["Sr", "2i", 0.1583, 0.6079, 0.8646], ["Bi", "2i", 0.3468, 0.076, 0.1406], ["V", "2i", 0.1392, 0.1114, 0.8351], ["V", "2i", 0.3423, 0.7634, 0.5391], ["V", "2i", 0.3683, 0.5769, 0.237], ["O", "2i", 0.0451, 0.0578, 0.2327], ["O", "2i", 0.084, 0.2584, 0.9726], ["O", "2i", 0.1634, 0.4655, 0.2633], ["O", "2i", 0.1861, 0.9139, 0.489], ["O", "2i", 0.2002, 0.2576, 0.7301], ["O", "2i", 0.1998, 0.6041, 0.5986], ["O", "2i", 0.3276, 0.7493, 0.1375], ["O", "2i", 0.3285, 0.9719, 0.8927], ["O", "2i", 0.4686, 0.1264, 0.3506], ["O", "2i", 0.4734, 0.6596, 0.4055], ["O", "2i", 0.4926, 0.4026, 0.1561]], "relaxed_in": "r²SCAN", "starting_structure": "a calculated one from the Materials Project"}, "ground_state": {"method": "r²SCAN", "program": "our DFT code", "energy_above_hull_meV_per_atom": 0, "magnetic_order": "none"}, "notes_on_the_results": {"notes": ["Charges from +2 to 0 were calculated, in a supercell of 68 atoms whose images lie 9.7 Å apart. There, at one mean-value k-point, away from Γ, VASP relaxed nine defect structures with PBEsol, and then, with r²SCAN, the best at each charge that the defect held. A relaxation stops, often at its first step in the second functional, once it is predicted to gain under 4 meV more in the first or 8 meV in the second, and that gain is counted. One that runs out of steps may have up to 50 meV left. The size correction (after Kumagai and Oba) uses a static permittivity of 12.8 to 20.0 by axis. Of three sites it is on the one that is lowest at a charge of +2, by 1.25 and 1.35 eV in PBEsol. Its other charges were started only there, and on another site its levels may differ. Of the eleven sites that O has, only three were calculated.", "VASP then ran DD-RSH-CAM on four of the defect's structures and on the perfect cell, with the atoms held. Those are the states that were stable in r²SCAN or might become so, and the hybrid hasn't tested any other charge. The valence-band top is the perfect cell's highest level, moved by r²SCAN's step from its k-point to the true top, and the gap of 5.4 eV is DD-RSH-CAM's by our DFT code. These values leave out spin–orbit coupling, which narrows the ground state's gap by 0.09 eV. DD-RSH-CAM's share of exact exchange falls from 100% at short range to 25% at long range, which is the inverse of the crystal's electronic permittivity, and is half way between at 0.4 Å. Where a band edge is made of d levels whose shell isn't full, DD-RSH-CAM's gap can be far too wide: by 1 to 3 eV in the monoxides from MnO to NiO (Liu et al., 2020, J. Phys.: Condens. Matter 32, 015502). In our tests it is 0.7 eV too wide in TiO₂, whose shell is empty, and in LiCoO₂, whose cobalt has no moment, it is 6.5 eV where HSE06 gives 4.2.", "As the Fermi level rises through the gap, the defect's charge goes from +2 to +1, then 0. (+2/+1) lies 2.27 eV above the valence-band top and 3.13 eV below the conduction-band bottom. (+1/0) isn't settled: at a charge of 0, a further electron may well be held like the one before it, but this method can't show by how much. It isn't known whether the defect can turn negative.", "Counting from the valence-band top, the study from r²SCAN's energies, in HSE06's gap of 4.0 eV, has (+2/+1) at 2.67 eV; (+1/0) not settled. That puts (+2/+1) 1.37 eV below HSE06's conduction-band bottom.", "At a charge of +2, one O atom nearby moves 1.9 Å, to lie between two empty sites, and then has 2 V at 1.77 to 1.82 Å. At a charge of +1, with one unpaired electron and 93% of the atoms' spin on one V, one O atom nearby moves 2.1 Å, into the empty site (so that the vacancy is then on that atom's site), and then has 2 V at 1.76 to 1.86 Å.", "At a charge of +1, DD-RSH-CAM leaves a force of 1.9 eV/Å, net of any in the perfect cell, on an atom, so that state might gain up to some tenths of an eV by relaxing.", "These further numbers aren't settled. By DD-RSH-CAM's own states, at +2, +1 and 0, (+1/0) lies 0.59 eV inside the conduction band.", "At a charge of +1 the vacancy has moved from the site that is named to a neighbouring one, which may be of another kind. Only the nearest neighbours are listed, so longer bonds may be left out.", "The remaining notes are on the crystal's structure and ground state.", "Without spin–orbit coupling, a wide gap in r²SCAN of an oxide of Bi is typically within about 10% of the measured edge of absorption."]}, "run_times": {"this_property": ["Our DFT code, r²SCAN DFPT permittivity and Born charges with their ground state (34 atoms, 24 k-points, further k-points of its own for the field's response): 40 s on 16 vCPUs (AMD EPYC).", "Our DFT code, RPA@r²SCAN dielectric matrix at one q-point with its ground state (34 atoms, 2 k-points, 2,049 empty bands, 150 eV screening cutoff): 2.0 min on 16 vCPUs (AMD EPYC).", "Our DFT code, DD-RSH-CAM single point (34 atoms, 12 k-points): 3.3 min on 16 vCPUs (AMD EPYC).", "Our DFT code, DD-RSH-CAM's screened stand-in single point with band energies (34 atoms, 12 k-points, bands at 2 k-points): 4.1 min on 16 vCPUs (AMD EPYC).", "Our DFT code, r²SCAN single point (34 atoms, 24 k-points): 10 s on 16 vCPUs (AMD EPYC).", "Our DFT code, HSE06 single point with band energies (34 atoms, 12 k-points, bands at 2 k-points): 3.6 min on 16 vCPUs (AMD EPYC).", "Our DFT code, r²SCAN single point with band energies (34 atoms, 40 k-points, bands at 4 k-points): 15 s on 16 vCPUs (AMD EPYC).", "Our DFT code, r²SCAN DFPT Γ-point phonons, permittivity and Born charges with their ground state (34 atoms, 24 k-points, further k-points of its own for the field's response): 2.3 min on 16 vCPUs (Intel Xeon).", "pydefect, finite-size charge corrections, 10 runs: 2 to 3 s each on 4 vCPUs (AMD EPYC), summing to 27 s.", "Its runs, timed or not, include those on the perfect crystal, and the semilocal search for the defect's structures."]}}